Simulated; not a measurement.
{"formula": "Pd7PtAg4", "space_group": "P-1", "property": "Bader charges", "method": {"name": "r²SCAN, with Bader's analysis of the density", "program": "our DFT code", "known_error": "In our tests on over 100 crystals, our DFT code's and VASP's mean charges of an element differed by 0.01 e in the median, and by about 0.3 e at most, in perchlorates, where our DFT code's match a calculation with all the electrons."}, "notes": ["Sites are numbered by element in the order of the structure's list, and are given only where an element's atoms differ by 0.05 e or more.", "A Bader charge is not an oxidation state: in a salt it's usually smaller, and in an alloy it also counts how the atoms share the space.", "Our own script averages the atoms' charges, and gives any maximum of the density on a bond between two like atoms of a non-metal or metalloid to those atoms.", "Electrons between the atoms, as in an electride, count as an atom's unless the density has a maximum there.", "The values leave out spin–orbit coupling."], "values": {"mean_charges_e": {"Pd": -0.05, "Pt": -0.26, "Ag": 0.14}, "charges_of_unlike_sites_e": {"Pd1": -0.03, "Pd2": -0.06, "Pd3": -0.07, "Pd4": -0.01}, "mean_basin_volumes_Å3": {"Pd": 15.6, "Pt": 17.6, "Ag": 15.2}}, "structure": {"cell": {"a": 4.838, "b": 5.592, "c": 7.132, "alpha": 90.04, "beta": 102.98, "gamma": 90.02}, "sites": [["Pd", "1a", 0, 0, 0], ["Pd", "2i", 0.2151, 0.4988, 0.6675], ["Pd", "2i", 0.2763, 0.2573, 0.3293], ["Pd", "2i", 0.4984, 0.2543, 0.0021], ["Pt", "1c", 0, 0.5, 0], ["Ag", "2i", 0.2236, 0.9983, 0.6683], ["Ag", "2i", 0.283, 0.7514, 0.3341]], "relaxed_in": "r²SCAN", "starting_structure": "a calculated one from the Alexandria database"}, "ground_state": {"method": "r²SCAN", "program": "our DFT code", "energy_above_hull_meV_per_atom": 29, "magnetic_order": "none"}, "run_times": {"this_property": ["Our DFT code, r²SCAN single point with Bader charges (12 atoms, 480 k-points): 42 s on 16 vCPUs (AMD EPYC)."]}}